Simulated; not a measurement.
{"formula": "Y2PtN2", "space_group": "I4/mmm", "property": "Bader charges", "method": {"name": "r²SCAN, with Bader's analysis of the density", "program": "our DFT code", "known_error": "In our tests on over 100 crystals, our DFT code's and VASP's mean charges of an element differed by 0.01 e in the median, and by about 0.3 e at most, in perchlorates, where our DFT code's match a calculation with all the electrons."}, "notes": ["A Bader charge is not an oxidation state: in a salt it's usually smaller, and in an alloy it also counts how the atoms share the space.", "Our own script averages the atoms' charges, and gives any maximum of the density on a bond between two like atoms of a non-metal or metalloid to those atoms.", "Electrons between the atoms, as in an electride, count as an atom's unless the density has a maximum there.", "The values leave out spin–orbit coupling."], "caution": "The crystal's structure or ground state is in some doubt; see the notes after the results.", "structure": {"cell": {"a": 3.44, "c": 12.69}, "sites": [["Y", "4e", 0, 0, 0.3458], ["Pt", "2a", 0, 0, 0], ["N", "4e", 0, 0, 0.1651]], "relaxed_in": "r²SCAN", "starting_structure": "a calculated one from the Alexandria database"}, "values": {"mean_charges_e": {"Y": 1.96, "Pt": -0.5, "N": -1.71}, "mean_basin_volumes_Å3": {"Y": 12.8, "Pt": 23.1, "N": 13.2}}, "ground_state": {"method": "r²SCAN", "program": "our DFT code", "energy_above_hull_meV_per_atom": 0, "magnetic_order": "none"}, "notes_on_the_results": {"notes": ["The remaining notes are on the crystal's structure and ground state.", "The ground state's bands, in r²SCAN, touch or overlap only slightly, and that functional can close a real gap.", "Spin–orbit coupling takes the ground state's density of states at the Fermi level from 0.05 to 0.07 per eV per atom."]}, "run_times": {"this_property": ["Our DFT code, r²SCAN single point with Bader charges (5 atoms, 1,125 k-points): 10 s on 4 vCPUs (AMD EPYC)."]}}